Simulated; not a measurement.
{"formula": "Au(SeH)Se", "space_group": "C2/m", "property": "Mössbauer parameters", "of": {"nucleus": "197Au"}, "method": {"name": "r²SCAN+rVV10", "program": "dft", "known_error": "Those of linear gold(I) were 11 to 38% too small, and those of square-planar gold(III) up to 1.9 mm/s off, most of all where the measured one is near zero."}, "notes": ["Spin–orbit coupling is left out, which can move the gradients at and beside Au. In our tests it moved some heavy elements' by next to nothing, and Bi's in Bi₂Se₃ by over half."], "caution": "The crystal's structure or ground state is in some doubt; see the notes after the results.", "values": {"sites": {"Au": {"isomer_shift_mm_per_s": null, "quadrupole_splitting_mm_per_s": 2.61, "Vzz_1e21_V_per_m2": 24.1, "asymmetry": 0.35, "Vzz_axis": "at 88° to its shortest bond (to Se)"}}}, "structure": {"cell": {"a": 12.367, "b": 3.694, "c": 7.534, "beta": 109.41}, "sites": [["Au", "4i", -0.0014, 0, 0.2645], ["H", "4i", 0.3638, 0, 0.8926], ["Se", "4i", 0.3578, 0, 0.6884], ["Se", "4i", 0.3582, 0, 0.2027]], "relaxed_in": "r²SCAN+rVV10", "starting_structure": "a calculated one, made by putting other elements into a structure from the Materials Project or the Crystallography Open Database and relaxing it with the learned potential PET-OMat"}, "ground_state": {"method": "r²SCAN+rVV10", "program": "dft", "energy_above_hull_meV_per_atom": 35, "magnetic_order": "none"}, "notes_on_the_results": {"notes": ["The parameters are for atoms at rest. Velocities are for the γ ray of 77.3 keV. The splitting has the sign of eQVzz, for the ground level's tabulated quadrupole moment Q of +547 mb (Stone, IAEA, INDC(NDS)-0833, 2021).", "At Au the isomer shift comes out as +2.31 mm/s.", "By Löwdin's projections in the DFT code, Au's d orbitals hold 9.46 electrons, and dxy + dx²−y² − (dxz + dyz)/2 − dz² is −0.40, with z along the axis of Vzz. These counts move charge from anions to cations, so they compare only between sites with like neighbours, and to about 0.03 electron. A positive imbalance makes Vzz more positive, but uneven p orbitals, which aren't counted, often outweigh it.", "The isomer shift is against a source in Pt, from the density at the nucleus by a straight line that is fitted to the measured shifts of 12 sites. It misses those by nearly a fifth of their range, so the shift isn't given as a value.", "The remaining notes are on the crystal's structure and ground state.", "The crystal's relaxation moved far from the starting structure.", "The ground state's bands, in r²SCAN+rVV10, touch or overlap only slightly, and that functional can close a real gap."]}, "run_times": {"this_property": ["r²SCAN+rVV10 single point with electric field gradients (8 atoms, 2,400 k-points): 31 s on 16 vCPUs (Intel Xeon).", "r²SCAN+rVV10 single point with electric field gradients on a coarser k-mesh as a check (8 atoms, 1,152 k-points): 2.5 min on 4 vCPUs (Intel Xeon).", "r²SCAN+rVV10 single point (8 atoms, 540 k-points): 7 s on 16 vCPUs (AMD EPYC).", "Together these used 20 vCPU-minutes."]}}